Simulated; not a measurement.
{"formula": "Ni2PdGa2", "space_group": "P4/mbm", "property": "electric field gradients and quadrupole couplings", "method": {"name": "r²SCAN", "program": "our DFT code", "known_error": "In our tests on 74 crystals, 83 quadrupole couplings of various elements lay typically 10% from the measured ones, and within 25% four times in five, though small ones can be far off."}, "notes": ["The gradients are for atoms at rest. Vzz is the tensor's principal value of largest size. A coupling is the size of eQVzz/h, for the isotope's tabulated quadrupole moment Q (Stone, IAEA, INDC(NDS)-0833, 2021).", "The gradient at Pd is what is left of large parts that cancel. In our repeats of gradients over 0.3 × 10²¹ V/m² that passed our other checks, our DFT code's and VASP's sizes differed by over a quarter at 3 of 36 sites of Pd and 12 of 55 of Pt.", "The gradient at Ni is less sure than the known error says. In our repeats of gradients over 0.3 × 10²¹ V/m² that passed our other checks, our DFT code's and VASP's sizes differed by over a quarter at 17 of 48 sites of Ni and 12 of 44 of Ir, against 4% of all others."], "caution": "Some of these results are doubtful; see the notes after them.", "values": {"sites": {"Ni": {"Vzz_1e21_V_per_m2": -0.57, "asymmetry": 0.97, "isotope": "61Ni", "quadrupole_coupling_size_MHz": 2.24, "highest_NQR_line_MHz": 1.28}, "Pd": {"Vzz_1e21_V_per_m2": -3.53, "asymmetry": 0.0, "isotope": "105Pd", "quadrupole_coupling_size_MHz": 56.3, "highest_NQR_line_MHz": 16.9}, "Ga": {"Vzz_1e21_V_per_m2": -3.56, "asymmetry": 0.94, "Vzz_axis": "at right angles to c", "isotope": "69Ga", "quadrupole_coupling_size_MHz": 14.7, "highest_NQR_line_MHz": 8.38}}}, "structure": {"cell": {"a": 6.868, "c": 2.72}, "sites": [["Ni", "4g", 0.1394, 0.6394, 0], ["Pd", "2b", 0, 0, 0.5], ["Ga", "4h", 0.3441, 0.8441, 0.5]], "relaxed_in": "r²SCAN", "starting_structure": "a calculated one from the Alexandria database"}, "ground_state": {"method": "r²SCAN", "program": "our DFT code", "energy_above_hull_meV_per_atom": 83, "magnetic_order": "none"}, "notes_on_the_results": {"notes": ["By Löwdin's projections, Ga's p orbital along the axis of Vzz holds 0.86 electrons, and the two across it 0.80 each on average. These counts move charge from anions to cations, so they compare only between sites with like neighbours, and to about 0.03 electron. In our tests an imbalance of under 0.2 electron followed the gradient poorly.", "At Ni and Pd, a coarser mesh of k-points may change the gradient by up to a quarter, or by 0.04 × 10²¹ V/m² where it is small.", "Where the asymmetry is near 1, Vzz's sign and axis say little."]}, "run_times": {"this_property": ["Our DFT code, r²SCAN single point with electric field gradients (10 atoms, 3,078 k-points): 30 s on 16 vCPUs (Intel Xeon).", "Our DFT code, r²SCAN single point with electric field gradients (10 atoms, 1,470 k-points): 62 s on 4 vCPUs (Intel Xeon).", "Our DFT code, r²SCAN single point (10 atoms, 650 k-points): 48 s on 4 vCPUs (Intel Xeon).", "Together these used 15 vCPU-minutes."]}}